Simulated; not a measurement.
{"formula": "Ag2AuPSe4", "space_group": "I-4", "property": "orbital make-up of the electronic states", "method": {"name": "r²SCAN+rVV10, with Löwdin's projections of the states", "program": "our DFT code", "known_error": "In our tests on 61 crystals, our DFT code and VASP agreed within 0.05 eV on a centre and 1 point on a share nine times in ten, but another choice of orbitals often changes a share by 10 to 60% of itself, and typically moves a centre by 0.1 eV, or by 0.3 for an early metal's d and 0.7 for a metal's p."}, "notes": ["Our DFT code projects the states on free atoms' orbitals, made orthogonal by Löwdin's method, and our own script averages over energy, so counts and shares are approximate.", "A shell's centre is the mean energy of the middle 80% of its filled states, over all its element's atoms, and its marks are the means around their 10% and 90% points. Its count includes its share of the bonds, so a formally empty shell has one too.", "Energies are from the valence-band top, and states are counted down to −12 eV, or −17 for P 3p and Se 4p. A shell may have gaps between its marks, so its centre is a mean and needn't be a level. Weight in a distant band can pull a mark far out, and the centre too.", "The shares of the highest filled and the lowest empty state are means over any states that are degenerate with them. Those within 0.3 eV can differ, since a flatter band nearby can outweigh that state.", "These states are calculated without spin–orbit coupling, which would split Au 5d and Se 4p.", "The remaining notes are on the crystal's structure and ground state.", "r²SCAN+rVV10 puts Cu's and Ag's filled d levels too high, so such a compound's gap is typically 0.6 to 1.1 eV too narrow, and can close."], "caution": "Some of these results are doubtful; see the notes after them.", "values": {"filled_shells": {"Ag 4d": {"electrons_per_atom": 9.8, "centre_eV": -3.66, "lower_mark_eV": -4.7, "upper_mark_eV": -2.1}, "Au 5d": {"electrons_per_atom": 9.7, "centre_eV": -3.4, "lower_mark_eV": -4.9, "upper_mark_eV": -1.1}, "P 3p": {"electrons_per_atom": 2.9, "centre_eV": null, "lower_mark_eV": null, "upper_mark_eV": -2.6}, "Se 4p": {"electrons_per_atom": 4.6, "centre_eV": -3.43, "lower_mark_eV": -6.5, "upper_mark_eV": -0.5}}, "shares_within_0.3_eV_of_the_valence_band_top_percent": {"Se 4p": 67, "Au 5d": 14, "Ag 4d": 14, "P 3p": 1, "the rest": 4}, "shares_within_0.3_eV_of_the_conduction_band_bottom_percent": {"Se 4p": 29, "Ag 4d": 3, "Au 5d": 2, "the rest": 65}, "shares_of_the_highest_filled_state_percent": {"Se 4p": 66, "Au 5d": 17, "Ag 4d": 13, "the rest": 4}, "shares_of_the_lowest_empty_state_percent": {"Se 4p": 19, "Ag 4d": 2, "Au 5d": 1, "the rest": 79}}, "structure": {"cell": {"a": 5.935, "c": 11.111}, "sites": [["Ag", "2a", 0, 0, 0], ["Ag", "2c", 0, 0.5, 0.25], ["Au", "2b", 0, 0, 0.5], ["P", "2d", 0, 0.5, 0.75], ["Se", "8g", 0.2172, 0.2775, 0.6348]], "relaxed_in": "r²SCAN+rVV10", "starting_structure": "a calculated one from the Alexandria database"}, "ground_state": {"method": "r²SCAN+rVV10", "program": "our DFT code", "energy_above_hull_meV_per_atom": 106, "magnetic_order": "none"}, "notes_on_the_results": {"notes": ["Part of P 3p lies far down, among the s bands, which pull its lower mark down to −13.8 eV, and can pull its centre too, which comes out at −6.89 eV, so neither is given as a value.", "At the conduction-band bottom the band is so light that few k-points lie near it, so the shares within 0.3 eV of it may be off by 10 points.", "The rest of the states lies in shells that aren't named, such as most elements' outer s, or in no orbital, as between the atoms. At the conduction-band bottom it is so large that the named shells are a poor description. Most metals' empty p shells aren't projected on, so their neighbours' counts and shares take in part of that weight."]}, "run_times": {"this_property": ["Our DFT code, r²SCAN+rVV10 single point with density of states (8 atoms, 6×6×6 k-mesh, 11×11×11 k-mesh for the density of states): 39 s on 16 vCPUs (AMD EPYC)."]}}